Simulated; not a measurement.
{"property": "core-level binding energies and their shifts (XPS)", "surface": "hydroxylated monoclinic HfO₂(-111), with 2.3 terminal OH and 2.3 bridging OH per nm²", "species": "HCl (hydrogen chloride), after a reaction on the surface. It is split into Cl (bonded to the surface's Hf) and H (bonded to the surface's O). Within the adsorbate 1 Cl–H bond opened. Within the slab 1 O–H bond opened and 1 O–H bond formed.", "structure_from": "r²SCAN+rVV10 in our DFT code relaxed it, after a search with a learned potential. That search was for the whole adsorbate and met this product on the way, so other products may lie lower, and the barrier to it wasn't calculated. In that functional it lies at -1.68 eV from the clean slab and the free adsorbate.", "series": ["Core levels of the products of the adsorption of the hydrides of Si, P, S and Cl on hydroxylated monoclinic HfO₂(-111), with 2.3 terminal OH and 2.3 bridging OH per nm², changing the element", "Core levels of the products of the adsorption of the hydrogen halides on hydroxylated monoclinic HfO₂(-111), with 2.3 terminal OH and 2.3 bridging OH per nm², changing the halogen", "Core levels of the products of the adsorption of chlorinating gases on hydroxylated monoclinic HfO₂(-111), with 2.3 terminal OH and 2.3 bridging OH per nm², changing the gas", "Core levels of the products of the adsorption of HCl on hydroxylated crystalline oxides, changing the oxide", "Core levels of the products of the adsorption of HCl on hydroxylated HfO₂, changing its form and face", "Core levels of the products of the adsorption of HCl on the metals, nitrides and oxides that meet in selective deposition, changing the surface", "Core levels of the products of the adsorption of HCl on monoclinic HfO₂(-111), changing how the surface is ended"], "slab": "The slab was cut from the bulk crystal, with 3 trilayers, of which the lowest is held. Water was split on it, at places that were sought with the learned potential PET-MAD and ranked in r²SCAN+rVV10. Its back has the same ending, which is held too. Here its cell has 13 H, 78 O, 36 Hf and Cl in all, on 1.31 nm², which makes 0.76 of the added species per nm². A terminal OH can lean over to bridge two Hf at almost no change of energy, so an adsorbate can move it. On the like face of ZrO₂ every OH is bridging.", "definition": "A binding energy is the energy that takes one electron out of that atom's core shell, with the other electrons relaxed and the nuclei held, as in the main line of an X-ray photoelectron spectrum (XPS). It counts from the clean face's vacuum level, with the substrate's own lines held where they are on the clean face, as spectra are aligned in practice. A measured spectrum counts from the sample's Fermi level, and so lies several eV lower, so it's the distances between the lines here, the substrate's included, that compare with one. A shift is this line less the other, so that a positive one is a higher binding energy. Its initial-state part is the change in the depth of the shell's Kohn–Sham level without a hole, and its final-state part is the rest, which is negative where the hole is better screened. Satellites, multiplets and vibrations are left out.", "method": "Plane-wave PAW DFT in VASP 6.6.1, in r²SCAN, HSE06 and PBEsol, all on that one structure, with a cutoff of 450 eV, real-space projectors, Gaussian smearing of 0.05 eV, the Γ point, and the Coulomb kernel cut off across the vacuum. The PAW files are H, O, Hf_sv_GW and Cl_GW. Each energy is the difference of two self-consistent total energies, with and without the hole (ΔSCF). The hole is spherical and has no spin, and the rest of the core is frozen. The runs have no spin. The electron leaves the slab. Our own classical correction turns the thin slab, with a hole in every cell, into a thick solid with one hole. It treats the hole as a charge in a layered dielectric (after Komsa and Pasquarello, Phys. Rev. Lett. 110, 095505, 2013), whose permittivity is the slab's own answer to a field in r²SCAN. With a hole the bands' fillings are held, with few or no empty bands, so VASP's warnings of too few bands and of their order are expected. The energy is minimised until a step gains under 3 meV, or for at most 16 steps (twice, if those still gain over 30), in PBEsol from the ground state's orbitals, and then in each other functional from the last one's. That aims at the state which grows out of the ground state, though where the hole pulls an empty level down, electrons can drift into it. Charges are Bader's, from critic2, and count the hole's own. They're only a rough guide to a shift, since a hole makes its atom's basin swell, and the border between two atoms of one element moves easily. So a species' gain of Bader electrons overstates what the hole draws from the slab, most of all where its atom is bonded to the surface. A bond here is a distance within about 0.4 Å of the sum of two covalent radii.", "scale": "The calculation gives only differences, so each functional is made to match one measured line of each element, which no shift depends on: Cl 2p3/2 at 207.39 eV in HCl gas (as given by Beach, 1985); Hf 4f7/2 at 14.2 eV from the Fermi level in hafnium (as given by the X-Ray Data Booklet), with HSE06 made to match r²SCAN on HfCl4 gas instead; O 1s at 539.9 eV in H2O gas (as given by Ozaki et al., 2016). ", "known_errors": "Our lab check was on OH, water and small molecules on oxides, half of them on TiO₂. r²SCAN missed 14 measured shifts between two lines of one element in one sample by 0.30 eV on average, or 11% of their mean size (HSE06 by 0.31 eV and PBEsol by 0.29 eV), and by 1.1 at most, and had the right sign in 14 of the 14 of 0.2 eV or more. It missed 4 distances between lines of unlike elements by 0.34 eV on average, or 0.16% (HSE06 by 0.26 eV and PBEsol by 0.53 eV), and by 0.5 at most. That met our own marks. It had no case like this one, with such a species on this sort of substrate, so these values' errors may be larger. A transition metal's own line in a compound is less sure: r²SCAN missed 6 measured shifts of Ti, Cr, Fe and Co between gases by 0.45 eV on average, or 18% (HSE06 by 0.30 eV). The scale of Hf is set in a metallic crystal, and carries over to other materials less well. On such scales r²SCAN's binding energies of gases were off from measurements by -0.1 to +0.1 eV for Sn, -1.2 to -0.3 eV for Ti, -1.1 to -0.3 eV for Cr, +0.3 to +0.4 eV for Fe and +0.2 to +0.9 eV for Co (at most 0.3%), and no other element was tested. A distance between such a line and another element's has that error too, and shifts between like compounds should be surer. On the molecules by which we chose the PAW files, r²SCAN's shifts differed on average from those of all-electron PySCF, whose whole core relaxes, by 0.09 eV for Cl (3%; 7 molecules; 0.03 eV in the final-state part alone), 0.04 eV for Hf (2%; 3 molecules; 0.25 eV in the final-state part alone) and 0.03 eV for O (2%; 8 molecules; 0.05 eV in the final-state part alone). In tests on a few insulators and semiconductors, a line moved by 0.03 eV on average and 0.16 at most with the holes twice as far apart, at the same coverage (21 holes, in PBEsol); by 0.03 eV on average and 0.10 at most with a thicker slab (9 holes, in PBEsol); by 0.01 eV on average and 0.08 at most with a finer k-mesh (15 holes, in PBEsol); by 0.03 eV on average and 0.13 at most with a cutoff of 600 eV and exact projectors (9 holes, in r²SCAN). Between our thin slabs of one compound, the distance of the substrate's own lines from each other varies by up to about 0.4 eV (0.7 in SrTiO₃). No shift of a surface species from a free molecule was checked against measurements, and such a one also has the error of the face's vacuum level. The lines are for this coverage, and include the field of the species in the other cells. In three PBEsol tests outside metals, a quarter of the coverage moved a line by 0.14 to 0.37 eV, or 14 to 27% of the species' change to the vacuum level. A line also depends on its structure: bonds 0.02 Å shorter moved one molecule's Hf 4f by 0.22 eV.", "substrate": {"about": "Its own lines are of a hole on one atom near the clean slab's middle, which is only 5 Å under its outermost atoms, moved by their initial-state shifts to the mean of that element's atoms there.", "binding_energy_eV": {"Hf 4f7/2": {"r²SCAN": 21.33, "HSE06": 21.31, "PBEsol": 20.97}, "O 1s": {"r²SCAN": 535.2, "HSE06": 535.2, "PBEsol": 535.35}}, "standard_deviation_of_those_atoms'_levels_in_r²SCAN_eV": {"Hf": 0.05, "O": 0.21}, "electronic_permittivity_in_the_slab's_middle_in_r²SCAN": 4.4, "change_of_the_vacuum_level_from_the_clean_face's_in_r²SCAN_eV": 0.24}, "lines": [{"line": "Cl 2p3/2", "atom": "Cl1", "which_is": "Cl, bonded to Hf of the surface", "atoms_like_it_with_itself": 1, "bond_lengths_ang": {"surface Hf": [2.48]}, "height_over_the_clean_face's_outermost_heavy_atom_ang": 0.9, "binding_energy_eV": {"r²SCAN": 202.86, "HSE06": 202.85, "PBEsol": 202.94}, "shifts": [{"from": "free HCl's Cl bonded to H", "eV": {"r²SCAN": -4.53, "HSE06": -4.54, "PBEsol": -4.45}, "initial-state_part_in_r²SCAN_eV": -1.95, "final-state_part_in_r²SCAN_eV": -2.58}], "in_r²SCAN": {"bader_charge_without_and_with_the_hole_e": [-0.71, 0.05], "species'_gain_of_bader_electrons_with_the_hole": 0.24, "correction_for_the_hole's_images_already_included_eV": 2.57}}, {"line": "Hf 4f7/2", "atom": "Hf2", "which_is": "surface Hf bonded to 6 O, and to Cl of the species", "atoms_like_it_with_itself": 1, "bond_lengths_ang": {"O": [2.08, 2.12, 2.13, 2.2, 2.21, 2.25], "species Cl": [2.48]}, "height_over_the_clean_face's_outermost_heavy_atom_ang": -1.5, "binding_energy_eV": {"r²SCAN": 21.41, "HSE06": 21.39, "PBEsol": 21.05}, "shifts": [{"from": "the substrate's own line", "eV": {"r²SCAN": 0.08, "HSE06": 0.09, "PBEsol": 0.08}, "initial-state_part_in_r²SCAN_eV": 0.01, "final-state_part_in_r²SCAN_eV": 0.07}], "in_r²SCAN": {"bader_charge_without_and_with_the_hole_e": [2.64, 2.75], "correction_for_the_hole's_images_already_included_eV": 2.32}}, {"line": "O 1s", "atom": "O3", "which_is": "surface O bonded to 2 H and Hf", "atoms_like_it_with_itself": 1, "bond_lengths_ang": {"H": [0.96, 1.0], "Hf": [2.25]}, "hydrogen_bonds": ["donated to O, 1.68 Å from the H"], "height_over_the_clean_face's_outermost_heavy_atom_ang": 0.1, "binding_energy_eV": {"r²SCAN": 538.76, "HSE06": 538.79, "PBEsol": 538.64}, "shifts": [{"from": "the substrate's own line", "eV": {"r²SCAN": 3.56, "HSE06": 3.59, "PBEsol": 3.3}, "initial-state_part_in_r²SCAN_eV": 1.68, "final-state_part_in_r²SCAN_eV": 1.88}], "in_r²SCAN": {"bader_charge_without_and_with_the_hole_e": [-1.33, -0.86], "correction_for_the_hole's_images_already_included_eV": 2.47}}], "agreement_of_the_functionals": {"shifts_whose_sign_they_agree_on": 2, "shifts_whose_sign_they_disagree_on": 0, "other_shifts_within_0.1_eV_of_zero_in_one_or_more": 1, "their_mean_span": "0.13 eV, or 5% of the shifts' mean size"}, "clean_face's_top_atoms'_binding_energies_in_r²SCAN_eV": ["O bonded to H and Hf, 0.0 Å deep: 535.96", "Hf bonded to 7 O, 1.9 Å deep: 21.28", "Hf bonded to 7 O, 2.2 Å deep: 21.59", "O bonded to H and 2 Hf, 0.6 Å deep: 536.22", "O bonded to 3 Hf, 1.3 Å deep: 534.75", "O bonded to 3 Hf, 1.2 Å deep: 535.15", "Hf bonded to 6 O, 1.9 Å deep: 21.52", "O bonded to 4 Hf, 2.8 Å deep: 535.51", "O bonded to 3 Hf, 2.0 Å deep: 534.75", "O bonded to 3 Hf, 1.7 Å deep: 535.11", "O bonded to 3 Hf, 3.2 Å deep: 535.19"], "structure": {"about": "In Å, with z along the outward normal. The atoms with lines are numbered, and the rest of the species and the slab's nearest atoms follow.", "cell_ang": [[11.87, 0.0, 0.0], [-4.945, 11.033, 0.0], [0.0, 0.0, 22.0]], "atoms": ["Cl1 0.00 0.00 0.00", "Hf2 0.62 0.15 -2.40", "O3 3.71 1.55 -0.78", "H 4.57 1.36 -0.40", "H 3.20 0.69 -0.85", "O 1.96 1.70 -2.72", "O 1.71 -0.79 -3.97", "O -1.11 0.18 -3.63", "O -0.24 -1.87 -2.36", "O -0.41 2.08 -2.11", "Hf 3.94 2.25 -2.90", "O 2.49 -0.70 -1.46", "H 2.21 -1.23 -0.71", "O 5.94 1.89 -2.17", "H -1.88 -1.86 -0.28", "O 4.38 0.28 -3.52", "O 2.88 4.07 -2.57", "Hf -2.31 -1.45 -2.80", "O -2.61 -2.02 -0.89", "Hf 3.42 -1.71 -3.13", "Hf 0.84 3.55 -2.79", "Hf -2.20 2.00 -3.10"]}, "run_times": ["the ground state of a slab in VASP, in PBEsol and then r²SCAN and then HSE06, with its answer to a field (128 atoms): 4,336 s on 16 vCPUs (Intel Xeon).", "a core hole of a slab in VASP, in PBEsol and then r²SCAN and then HSE06, 3 runs (128 atoms): 2,125 to 3,024 s each on 16 vCPUs (AMD EPYC)."]}